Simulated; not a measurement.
{"formula": "MgIn8Sn2", "space_group": "P4/mmm", "property": "Mössbauer parameters", "of": {"nucleus": "119Sn"}, "method": {"name": "r²SCAN", "program": "dft", "known_error": "In our tests its isomer shifts missed 27 measured ones by 0.12 mm/s on average, and its splittings were typically a quarter off, and too large for tin(II)."}, "notes": ["The parameters are for atoms at rest. Velocities are for the γ ray of 23.87 keV. The splitting has the sign of eQVzz, for the excited level's tabulated quadrupole moment Q of −132 mb (Stone, IAEA, INDC(NDS)-0833, 2021).", "The isomer shift is against CaSnO₃ or SnO₂, from the density at the nucleus by a straight line that is fitted to the measured shifts of 27 sites. How well it ranks similar crystals hasn't been tested.", "Spin–orbit coupling is left out, which can move the gradients at and beside In and Sn. In our tests it moved some heavy elements' by next to nothing, and Bi's in Bi₂Se₃ by over half.", "The remaining notes are on the crystal's structure and ground state.", "r²SCAN puts grey tin, the reference for Sn, about 0.1 eV per atom too far below white tin, the metal (against the real difference in Mehl et al., arXiv:2010.07168). So a metal's formation energy can be about 0.1 eV too high for each Sn atom, as our fit to measured intermetallics also finds, with a wide scatter. That changes its energy above the hull only where elemental Sn is a competing phase."], "values": {"sites": {"Sn": {"isomer_shift_mm_per_s": 2.86, "quadrupole_splitting_mm_per_s": 0.3, "Vzz_1e21_V_per_m2": -3.6, "asymmetry": 0, "Vzz_axis": "along c (towards a neighbouring Mg)"}}}, "structure": {"cell": {"a": 5.244, "c": 10.822}, "sites": [["Mg", "1a", 0, 0, 0], ["In", "2e", 0, 0.5, 0.5], ["In", "2h", 0.5, 0.5, 0.3194], ["In", "4i", 0, 0.5, 0.1437], ["Sn", "2g", 0, 0, 0.3094]], "relaxed_in": "r²SCAN", "starting_structure": "a calculated one from the Alexandria database"}, "ground_state": {"method": "r²SCAN", "program": "dft", "energy_above_hull_meV_per_atom": 95, "magnetic_order": "none"}, "notes_on_the_results": {"notes": ["At Sn, a coarser mesh of k-points changes the quadrupole splitting by 0.03 mm/s.", "By Löwdin's projections, Sn's valence shell holds 1.59 s and 2.29 p electrons, of which the p orbital along the axis of Vzz holds 0.83 electrons, and the two across it 0.73 each on average. These counts move charge from anions to cations, so they compare only between sites with like neighbours, and to about 0.03 electron. In our tests an imbalance of under 0.2 electron followed the gradient poorly. In a few test crystals an s electron was worth about +3.6 mm/s of shift, and a p electron −0.4."]}, "run_times": {"this_property": ["r²SCAN single point with electric field gradients (11 atoms, 576 k-points): 10 s on 16 vCPUs (AMD EPYC).", "r²SCAN single point with electric field gradients (11 atoms, 294 k-points): 16 s on 4 vCPUs (Intel Xeon).", "r²SCAN single point (11 atoms, 294 k-points): 26 s on 4 vCPUs (Intel Xeon).", "Together these used 5.5 vCPU-minutes."]}}